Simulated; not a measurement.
{"formula": "MgTiO3", "space_group": "R-3", "property": "relaxed structure and formation energy", "method": {"name": "r²SCAN", "program": "dft", "known_error": "On oxides and halides in our tests, it missed measured formation enthalpies by 0.07 eV per atom and volumes by 1% on average. Its competing phases and elements may have used one too. Put on one zero, their energies agreed within 0.13 meV per atom in nine of ten, but about one magnetic run in fifty ended in another state."}, "notes": ["A learned potential took the relaxation's first steps, and DFT finished it. No distortion of lower symmetry was looked for, except any that an order of spins or orbitals brings, so the crystal may be unstable against one.", "The hull is built from a list of measured and predicted phases of these elements, in the same method. Most of those were relaxed by a learned potential and then loosely by DFT, which in a few left the potential's cell as it was.", "In our tests the cohesive energies of 22 transition metals missed by 0.4 eV per atom on average, and a compound carries its elements' errors in proportion.", "The formation energy is relative to hcp Mg, ω-Ti (lower in r²SCAN than its usual form) and O₂ molecules.", "In a wide-gap oxide of Ti, V, Nb, Ta, Mo or W, the gap in r²SCAN is typically 0 to 15% below the measured edge of absorption, by our tests."], "structure": {"cell": {"a": 5.054, "c": 13.879}, "sites": [["Mg", "6c", 0, 0, 0.1454], ["Ti", "6c", 0, 0, 0.356], ["O", "18f", 0.0177, 0.3717, 0.92]], "relaxed_in": "r²SCAN", "before_relaxation": {"source": "a measured one from the Crystallography Open Database", "space_group": "R-3", "cell": {"a": 5.054, "c": 13.898}, "sites": [["Mg", "6c", 0, 0, 0.1444], ["Ti", "6c", 0, 0, 0.355], ["O", "18f", 0.0174, 0.3726, 0.9203]]}}, "values": {"formation_energy_eV_per_atom": -3.241, "energy_above_hull_meV_per_atom": 0, "cohesive_energy_eV_per_atom": 6.22, "band_gap_eV": 4.06, "gap_is_direct": false, "least_direct_gap_eV": 4.07, "density_g_per_cm3": 3.9, "volume_Å3_per_atom": 10.23, "magnetic_order": "none", "dimensions_of_bonding": 3, "is_polar": false, "nearest_neighbours_Å": {"Ti–O": 1.86, "Mg–O": 2.05}, "neighbours": {"Mg": "6 O (3 at 2.05 and 3 at 2.15 Å) [MgO₆ octahedron, angles 77 to 102°]", "Ti": "6 O (3 at 1.86 and 3 at 2.10 Å) [TiO₆ octahedron, uneven bonds, angles 79 to 103°]", "O": "2 Ti at 1.86 and 2.10 Å and 2 Mg at 2.05 and 2.15 Å"}, "shortest_distances_of_other_pairs_Å": {"Mg–Ti": 2.92, "Mg–Mg": 2.98, "Ti–Ti": 2.98}, "lowest_mixture_of_other_formulas": [{"formula": "MgTi2O5", "space_group": "Cmcm", "share_of_atoms": 0.533, "formation_energy_eV_per_atom": -3.275, "structure_is_from": "the Materials Project"}, {"formula": "Mg2TiO4", "space_group": "P4_122", "share_of_atoms": 0.467, "formation_energy_eV_per_atom": -3.159, "structure_is_from": "the Materials Project"}], "energy_above_that_mixture_meV_per_atom": -20}, "measured": ["Measured at an unlisted temperature: a = 5.054 Å and c = 13.898 Å (Yamanaka, American Mineralogist, 2005; COD 9003758). The relaxed volume is 0.1% smaller. In the measured cell, the relaxed fractional coordinates put every atom within 0.02 Å of its measured place.", "The measured enthalpy of formation is −3.26 eV per atom, at room temperature, taken here to be of the form with space group R-3 (quoted by Friedrich et al., arXiv:1811.08952, 2018).", "The measured optical gap is about 4.4 eV, at an unstated temperature, by optical absorption, on a film, taken here to be of the form with space group R-3 (Negishi et al., AIP Advances, 2021).", "The measured bulk modulus is 161 GPa, by x-ray diffraction under pressure, on a single crystal (quoted by Okada et al., American Mineralogist, 2008).", "The measured Debye temperature is 687 K, from the speeds of sound (assessed by Okada et al., American Mineralogist, 2008).", "The measured heat capacity is 18.61 J/(K·mol of atoms), at 298 K (assessed by Robie and Hemingway, U.S. Geological Survey Bulletin 2131, 1995).", "The measured standard entropy is 14.93 J/(K·mol of atoms), at 298.15 K, by adiabatic calorimetry (Robie et al., Journal of Chemical Thermodynamics, 1989).", "The measured highest Raman-active phonon that isn't an LO mode is 714 cm⁻¹, at room temperature, by Raman spectroscopy, on a polycrystal (Okada et al., American Mineralogist, 2008).", "The measured static permittivity is 18.2, by microwave dielectric measurement, on a polycrystal (Mali et al., Journal of Materials Chemistry C, 2024).", "A measured enthalpy of formation is usually for about 298 K, and from the elements in their standard states. It includes zero-point motion and the heat that the compound and its elements take up from 0 K, which a calculated formation energy leaves out.", "Measured: band gap 3.7 eV (298 K).", "Measured: band gap 3.7 eV (geikielite).", "Measured: density 3.91 g/cm³ (298 K).", "Measured: density 3.896 g/cm³ (geikielite, rhombohedral, X-ray).", "Measured: density 3.896 g/cm³ (geikielite, ilmenite type, 299 K, X-ray diffraction).", "Measured: formation enthalpy -3.2601 eV/atom (geikielite, rhombohedral, 298 K).", "Measured: formation enthalpy -1570 kJ/mol (298 K, Kubaschewski's thermochemical tables).", "Measured: formation enthalpy -1572 kJ/mol, or -3.258 eV/atom (powder, 298 K, quoted from thermochemical tables).", "Measured: volume 10.25 Å³/atom (diffraction).", "Measured: volume 10.26 Å³/atom (diffraction)."], "notes_on_the_results": {"notes": ["Through its 6 O, Mg shares a face with 1 Ti, edges with 3 Mg, and corners with 9 Ti. Through its 6 O, Ti shares a face with 1 Mg, edges with 3 Ti, and corners with 9 Mg.", "Learned potentials relaxed some other structures of this formula and put them higher, and DFT didn't calculate them. The nearest are in space groups Pnma and I4/mcm, and are estimated to lie about 80 and 255 meV per atom higher.", "The relaxed crystal is itself among the listed phases, one from the Materials Project, and the Materials Project or the COD lists a sample in its space group.", "No moments survive from a start with parallel spins.", "The band gap is indirect, from a point near k = (0.43, −0.41, 0.33) to a point near k = (0.17, 0.33, 0.46). At their nearest, the two edges' k-points lie 0.24 Å⁻¹ apart. The least direct gap lies at a point near k = (0.02, 0.43, 0.33). Here k is in the reciprocal axes of the conventional cell."]}, "run_times": {"relaxation_and_ground_state": ["r²SCAN single point, 2 runs (10 atoms): 6 s (432 k-points) and 8 s (98 k-points, spin-polarised) on 4 vCPUs (AMD EPYC 9R45).", "r²SCAN relaxation (10 atoms, 98 k-points, 6 steps): 4 s on 4 vCPUs (Intel Xeon 6975P-C).", "r²SCAN single point with band energies, 3 runs (10 atoms, 98 k-points): from 5 s (bands at 92 k-points) to 13 s (bands at 30 k-points) on 4 vCPUs, summing to 25 s.", "Together these used 2.9 vCPU-minutes."]}}